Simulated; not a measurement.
{"formula": "Ba4PdBi2Sb2", "space_group": "C2/m", "property": "refractive index and optical absorption", "method": {"name": "r²SCAN+rVV10 by independent particles, moved to HSE06's gap, without excitons, local fields, phonons or spin–orbit coupling", "program": "dft", "known_error": "In our tests on 54 crystals with direct gaps over 1.2 eV, it missed the refractive index measured below the gap by 3% on average, while Abbe numbers were about a quarter too high, and absorption near the edge was often only half the measured."}, "notes": ["If p, d or f levels of Bi and Sb form a band edge, spin–orbit coupling mixes them, which can brighten a weak or forbidden transition, though not one that parity forbids, and can shrink the spread between polarisations.", "The onsets share the error of HSE06's gap. In our tests on nine compounds of Pd, Pt or Ir without moments, none an oxide, fluoride or chloride, HSE06 missed the measured gap by 0.3 eV on average, either way.", "Coordinates of k are in the reciprocal axes of the conventional cell.", "The remaining notes are on the crystal's structure and ground state.", "The ground state's two gaps alone don't show whether spin–orbit coupling has inverted the bands.", "Without spin–orbit coupling, the gap in r²SCAN+rVV10 of a compound of Pb, Bi or Po can be far wider than the real one, as it is in PbTe and Bi₂Te₃.", "With spin–orbit coupling a gap in r²SCAN+rVV10 is usually too narrow, unless the bands are inverted, so it needn't be nearer the real one than the gap without."], "caution": "Some of these results are doubtful; see the notes after them.", "values": {"refractive_index_at_long_wavelengths": 3.56, "electronic_permittivity": 12.7, "refractive_index_at_589_nm": 3.99, "refractive_index_at_589_nm_by_polarisation": {"at 5° from a": 3.51, "along b": 3.92, "nearly perpendicular to the ab plane": 4.56}, "birefringence_at_long_wavelengths": 0.451, "birefringence_at_589_nm": 1.053, "abbe_number": null, "onset_of_direct_absorption_at_1_per_μm_eV": 1.03, "onset_above_band_gap_eV": 0.58, "onset_of_direct_absorption_at_10_per_μm_eV": 1.33, "direct_absorption_at_589_nm_per_μm": 28, "efficiency_of_an_ideal_solar_cell_0.5_μm_thick_by_direct_absorption_percent": 8.9}, "structure": {"cell": {"a": 10.519, "b": 9.489, "c": 6.739, "beta": 91.26}, "sites": [["Ba", "8j", 0.1366, 0.2536, 0.7495], ["Pd", "2a", 0, 0, 0], ["Bi", "4i", 0.3918, 0, 0.8373], ["Sb", "4i", 0.1059, 0, 0.3576]], "relaxed_in": "r²SCAN+rVV10", "starting_structure": "a calculated one from the Alexandria database"}, "ground_state": {"method": "r²SCAN+rVV10", "program": "dft", "energy_above_hull_meV_per_atom": 100, "magnetic_order": "none"}, "notes_on_the_results": {"notes": ["Every transition is moved up by 0.24 eV, which makes the least direct gap 0.81 eV, as in HSE06. The band gap in HSE06 is 0.46 eV, and without phonons nothing is absorbed between the two.", "The transition across r²SCAN+rVV10's least direct gap, at a point near k = (0.47, 0, −0.06), is weak: its Kane energy 2|p|²/m is 0.07 eV, as a mean over polarisations. The first transition at that point whose mean Kane energy is 1 eV or more lies 1.04 eV higher.", "Some polarisation reaches 1 per μm at 0.86 eV, and at 1.11 eV all of them do, a spread of 0.25 eV. The first polarisation lies along b and the last at 22° from c, 90° apart.", "Up to 8 eV, the mean ε₂, smoothed by 0.1 eV, has a peak of 15 at 2.5 eV.", "Light of 589 nm lies above the direct gap, so the index there is the real part of a complex one, which we haven't tested and which can change fast with the wavelength. The mean index doesn't rise from 656 nm to 486, where it is 3.77 and 3.64, so it has no Abbe number.", "Sunlight (AM1.5G) offers 66.8 mA/cm² above the band gap of 0.46 eV, of which a film 500 nm thick on a mirror, with no reflection at its front, absorbs 49.1 by direct transitions. With only the radiative loss of a perfect absorber with that gap, a film's efficiency would be 8.9%. With so indirect a gap a real film also absorbs with a phonon's help, as silicon does, and could be far more efficient.", "Spin–orbit coupling, which is left out, narrows the least direct gap by 0.18 eV, and may move the onsets by as much. A solar cell's efficiency could be far from this one.", "Spin–orbit coupling may invert these bands, which would make this spectrum's edge false."]}, "run_times": {"this_property": ["HSE06 single point with band energies, 2 runs (9 atoms, 54 k-points): 29 s (bands at 5 k-points) and 53 s (bands at 9 k-points) on 16 vCPUs (Intel Xeon).", "r²SCAN+rVV10 single point with independent-particle optics (9 atoms, 96 k-points, 48-point k-mesh for the optics, 141 bands, k·p interpolation between the k-points): 3.5 min on 4 vCPUs (Intel Xeon).", "r²SCAN+rVV10 single point with independent-particle optics (9 atoms, 96 k-points, 1 k-point for the optics, 41 empty bands): 2.0 min on 4 vCPUs (Intel Xeon).", "Together these used 44 vCPU-minutes."]}}